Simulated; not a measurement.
{"formula": "KH2PO4", "space_group": "Fdd2", "property": "pair of antisites", "of": {"defect": "H and O on each other's sites", "ends_as": "another defect, in which an exchanged atom lies far from the site that it was given", "charge": 0}, "method": {"name": "r²SCAN supercell, relaxed in a fixed cell", "program": "dft", "known_error": "It wasn't checked against measurement; in our tests larger cells changed it by up to 0.52 eV, and may change it by more where the two atoms aren't neighbours or leave their sites."}, "notes": ["Two nearby atoms of unlike elements, from among H and O, were exchanged in a supercell of 64 atoms that repeats every 10.2 Å, and all atoms were relaxed in the fixed cell.", "Only the neutral defect was calculated, though in a crystal with a gap a charged one may cost less.", "An element's sites are numbered in the order in which the structure lists them.", "The remaining notes are on the crystal's structure and ground state.", "The gap in r²SCAN is typically 20 to 30% too narrow, by our tests."], "structure": {"cell": {"a": 10.597, "b": 10.522, "c": 6.948}, "sites": [["K", "8a", 0, 0, 0], ["H", "16b", 0.0351, 0.184, 0.6171], ["P", "8a", 0, 0, 0.4805], ["O", "16b", 0.034, 0.3851, 0.1184], ["O", "16b", 0.1161, 0.0343, 0.3652]], "relaxed_in": "r²SCAN", "starting_structure": "a measured one from the Crystallography Open Database"}, "values": {"energy_to_exchange_two_nearby_atoms_eV": 5.7}, "ground_state": {"method": "r²SCAN", "program": "dft", "energy_above_hull_meV_per_atom": 0, "magnetic_order": "none"}, "notes_on_the_results": {"notes": ["The cheapest pair that stays exchanged is H–O2 (1.49 Å), whose exchange takes 5.70 eV.", "The exchanged O ends 1.1 Å from the site that it was given, so the energy is that of what the swap turns into, and not of a plain pair of antisites. The distances that shorten by 0.4 Å or more, to under 3.6 Å, are 1 K–O from 3.44 to 2.69 Å, 1 K–O from 3.23 to 2.69 Å, 1 O–P from 4.10 to 3.22 Å, 1 O–O from 3.70 to 2.86 Å, 1 O–O from 3.83 to 3.10 Å, 1 O–O from 3.93 to 3.21 Å and 3 more, which may include new bonds. One O atom moves by 1.1 Å.", "The crystal's gap in r²SCAN is 6.27 eV, and the swap leaves 2.0 electrons in it, about 1.7 eV above the valence band, and 2.0 electrons in it, about 2.2 eV above the valence band.", "A learned potential (PET-OMat) gave DFT its first guesses. It also pushed the atoms around this pair to look for other minima, and the lowest that it reached in that way led DFT to a higher form. Also relaxed: H–O2 (1.49 Å) from a pushed guess, 0.36 eV higher; H–O1 (2.64 Å) from a pushed guess, 0.75 eV higher; H–O1 (2.64 Å) from its first guess, 0.84 eV higher. H–O1 (1.03 Å) doesn't count, since on relaxing one of the two atoms goes back to its own site. But the exchange of H–O1 (1.03 Å) then leaves another defect, with an atom of H 2.1 Å from the nearest H site. That takes only about 0.8 eV, on the relaxation's k-points and with no further check, so the crystal may disorder more easily than its swap suggests. The relaxation kept any symmetry that the pair has, which may be all that stops its atoms from going back."]}, "run_times": {"this_property": ["The learned potential PET-OMat, relaxations of a supercell with an antisite pair, 2 runs (64 atoms): 2.1 min (1 defect position) and 2.7 min (2 defect positions) on 16 vCPUs (AMD EPYC).", "r²SCAN relaxation in a fixed cell, 7 runs (64 atoms, 2×2×2 k-mesh): from 26 s (7 steps) to 67 s (9 steps) on 16 vCPUs (Intel Xeon), summing to 4.8 min.", "r²SCAN single point, 13 runs (64 atoms): from 22 s (2×2×2 k-mesh, spin-polarised) to 54 s (3×3×3 k-mesh) on 16 vCPUs, summing to 6.5 min.", "r²SCAN single point, 2 runs (16 atoms): 8 s (32 k-points) and 13 s (108 k-points) on 4 vCPUs (Intel Xeon).", "Together these used 4.3 vCPU-hours.", "Its runs, timed or not, include those on the perfect crystal."]}}